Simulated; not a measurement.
{"formula": "BaSr2", "space_group": "Cmcm", "property": "relaxed structure and formation energy", "method": {"name": "r²SCAN", "program": "dft", "known_error": "On alloys and other crystals with few anions or none in our tests, it missed measured formation enthalpies by 0.05 eV per atom and volumes by 1.5% on average. Its competing phases and elements may have used any of our builds. Put on one zero, their energies agreed within 0.13 meV per atom in nine of ten, but about one magnetic run in fifty ended in another state."}, "notes": ["A learned potential took the relaxation's first steps, and DFT finished it. No distortion of lower symmetry was looked for, except any that an order of spins or orbitals brings, so the crystal may be unstable against one.", "The hull is built from a list of measured and predicted phases of these elements, in the same method. Most of those were relaxed by a learned potential and then loosely by DFT, which in a few left the potential's cell as it was.", "The states at the Fermi level are averaged over about 0.1 eV.", "A label such as Sr1 counts that element's sites, in the structure's order.", "The formation energy is relative to bcc Ba and fcc Sr (ferromagnetic in r²SCAN, unlike the real metal; the moments lower that metal by about 8 meV per Sr atom)."], "caution": "Some of these results are doubtful; see the notes after them.", "structure": {"cell": {"a": 4.402, "b": 22.85, "c": 7.121}, "sites": [["Ba", "4c", 0, 0.1103, 0.25], ["Sr", "4c", 0, 0.4441, 0.25], ["Sr", "4c", 0, 0.7787, 0.25]], "relaxed_in": "r²SCAN", "before_relaxation": {"source": "a calculated one from the Alexandria database", "space_group": "Cmcm", "cell": {"a": 4.907, "b": 20.443, "c": 6.769}, "sites": [["Ba", "4c", 0, 0.0838, 0.25], ["Sr", "4c", 0, 0.4153, 0.25], ["Sr", "4c", 0, 0.7521, 0.25]]}}, "values": {"formation_energy_eV_per_atom": -0.046, "energy_above_hull_meV_per_atom": 0, "cohesive_energy_eV_per_atom": 1.92, "band_gap_eV": 0.0, "states_at_fermi_level_per_eV_per_atom": 0.51, "unenhanced_sommerfeld_coefficient_mJ_per_K2_per_mol_of_atoms": 1.21, "density_g_per_cm3": 2.9, "volume_Å3_per_atom": 59.69, "magnetic_order": "ferromagnetic", "kind_of_order_is_decided_in_this_method": true, "net_moment_μB_per_formula_unit": 0.1, "dimensions_of_bonding": 3, "is_polar": false, "nearest_neighbours_Å": {"Ba–Sr": 4.37}, "neighbours": {"Ba": "10 Sr (6 at 4.37, 2 at 4.39 and 2 at 4.43 Å) and 2 Ba at 4.40 Å [anticuboctahedron]", "Sr1": "6 Ba (4 at 4.37 and 2 at 4.39 Å) and 6 Sr (2 at 4.37, 2 at 4.38 and 2 at 4.40 Å) [anticuboctahedron]", "Sr2": "4 Ba (2 at 4.37 and 2 at 4.43 Å) and 8 Sr (2 at 4.37, 4 at 4.39 and 2 at 4.40 Å) [anticuboctahedron]"}, "lowest_mixture_of_other_formulas": [{"formula": "BaSr17", "space_group": "C2/m", "share_of_atoms": 0.657, "formation_energy_eV_per_atom": -0.006, "structure_is_by_analogy": true}, {"formula": "Ba13Sr2", "space_group": "P-1", "share_of_atoms": 0.343, "formation_energy_eV_per_atom": -0.022, "structure_is_from": "Alexandria"}], "energy_above_that_mixture_meV_per_atom": -34}, "notes_on_the_results": {"notes": ["The crystal's relaxation moved far from the starting structure.", "Another structure of this formula, one built by analogy in space group C2/m, lies 38 meV per atom above the crystal.", "DFT often gives a metal weak moments that the real one lacks, so this one's may not be real."]}, "run_times": {"relaxation_and_ground_state": ["The learned potential PET-MAD, first guess at the structure, which DFT may not use (6 atoms): 14 s on 4 vCPUs (AMD EPYC).", "r²SCAN single point, 8 runs (6 atoms): from 12 s (135 k-points, light settings) to 1.7 min (135 k-points, spin-polarised, light settings) on 4 vCPUs (AMD EPYC), summing to 5.8 min.", "r²SCAN single point, 7 runs (spin-polarised, light settings): from 13 s (12 atoms, 60 k-points) to 2.6 min (24 atoms, 40 k-points) on 16 vCPUs (AMD EPYC), summing to 5.2 min.", "r²SCAN relaxation, 8 runs: from 12 s (6 atoms, 120 k-points, 6 steps) to 5.5 min (24 atoms, 45 k-points, spin-polarised, 7 steps) on 16 vCPUs (AMD EPYC), summing to 14 min.", "r²SCAN single point with band energies, 3 runs (6 atoms, 288 k-points, spin-polarised): from 30 s (bands at 154 k-points) to 35 s (bands at 43 k-points) on 16 vCPUs (AMD EPYC), summing to 96 s.", "Together these used 5.9 vCPU-hours."]}}